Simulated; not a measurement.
{"formula": "C16H12N2O5", "space_group": "P-1", "property": "Bader charges", "method": {"name": "r²SCAN+rVV10, with Bader's analysis of the density", "program": "our DFT code", "known_error": "In our tests on over 100 crystals, our DFT code's and VASP's mean charges of an element differed by 0.01 e in the median, and by about 0.3 e at most, in perchlorates, where our DFT code's match a calculation with all the electrons."}, "notes": ["Sites are numbered by element in the order of the structure's list, and are given only where an element's atoms differ by 0.05 e or more.", "A Bader charge is not an oxidation state: in a salt it's usually smaller, and in an alloy it also counts how the atoms share the space.", "Our own script averages the atoms' charges, and gives any maximum of the density on a bond between two like atoms of a non-metal or metalloid to those atoms."], "caution": "The crystal's structure or ground state is in some doubt; see the notes after the results.", "structure": {"cell": {"a": 6.97, "b": 7.568, "c": 13.054, "alpha": 96.34, "beta": 102.7, "gamma": 96.17}, "sites": [["C", "2i", 0.0194, 0.1225, 0.333], ["C", "2i", 0.0394, 0.7689, 0.0134], ["C", "2i", 0.0731, 0.9671, 0.3734], ["C", "2i", 0.0723, 0.672, 0.9239], ["C", "2i", 0.0792, 0.1563, 0.6157], ["C", "2i", 0.0897, 0.4236, 0.1496], ["C", "2i", 0.1487, 0.2273, 0.9671], ["C", "2i", 0.1776, 0.848, 0.6947], ["C", "2i", 0.2424, 0.3981, 0.5687], ["C", "2i", 0.2777, 0.1279, 0.641], ["C", "2i", 0.2813, 0.4225, 0.1332], ["C", "2i", 0.3088, 0.3248, 0.0413], ["C", "2i", 0.329, 0.9736, 0.6806], ["C", "2i", 0.4006, 0.277, 0.6075], ["C", "2i", 0.4193, 0.6244, 0.3103], ["C", "2i", 0.4582, 0.5217, 0.2132], ["H", "2i", 0.0659, 0.6382, 0.4616], ["H", "2i", 0.0629, 0.4991, 0.2194], ["H", "2i", 0.136, 0.2218, 0.3233], ["H", "2i", 0.1675, 0.152, 0.8952], ["H", "2i", 0.2203, 0.6705, 0.9116], ["H", "2i", 0.2276, 0.9491, 0.3993], ["H", "2i", 0.2145, 0.7255, 0.7252], ["H", "2i", 0.318, 0.7219, 0.2871], ["H", "2i", 0.3397, 0.5295, 0.3496], ["H", "2i", 0.4567, 0.3259, 0.028], ["H", "2i", 0.4616, 0.6945, 0.5066], ["H", "2i", 0.4825, 0.9492, 0.6998], ["O", "2i", 0.1822, 0.9794, 0.1593], ["O", "2i", 0.274, 0.5372, 0.53], ["O", "2i", 0.3776, 0.8349, 0.0839], ["O", "2i", 0.3738, 0.4852, 0.7985], ["O", "2i", 0.4643, 0.2066, 0.5168], ["N", "2i", 0.0641, 0.3195, 0.5748], ["N", "2i", 0.2121, 0.8686, 0.0909]], "relaxed_in": "r²SCAN+rVV10", "starting_structure": "a measured one from the Crystallography Open Database"}, "values": {"mean_charges_e": {"C": 0.22, "H": 0.17, "O": -0.91, "N": -0.5}, "charges_of_unlike_sites_e": {"C1": -0.02, "C2": 0.2, "C3": 0.01, "C4": 0.03, "C5": 0.33, "C6": -0.02, "C7": 0.02, "C8": -0.03, "C9": 1.53, "C10": 0.0, "C11": -0.03, "C12": 0.0, "C13": -0.01, "C14": 0.57, "C15": -0.04, "C16": 1.04, "H1": 0.52, "H2": 0.08, "H3": 0.04, "H4": 0.13, "H5": 0.13, "H6": 0.1, "H7": 0.06, "H8": 0.06, "H9": 0.06, "H10": 0.11, "H11": 0.62, "H12": 0.08, "O1": -0.48, "O2": -1.27, "O3": -0.49, "O4": -1.18, "O5": -1.13, "N1": -1.37, "N2": 0.36}, "mean_basin_volumes_Å3": {"C": 9.4, "H": 5.6, "O": 16.7, "N": 10.9}}, "ground_state": {"method": "r²SCAN+rVV10", "program": "our DFT code", "energy_above_hull_meV_per_atom": 318, "magnetic_order": "none"}, "notes_on_the_results": {"notes": ["The basins leave out 2% of the cell, where the density is under 0.001 electrons per bohr³.", "The remaining notes are on the crystal's structure and ground state.", "In our tests on crystals of molecules, so narrow a gap in r²SCAN+rVV10 was typically 25 to 40% narrower than HSE06's, which may itself be too narrow."]}, "run_times": {"this_property": ["Our DFT code, r²SCAN+rVV10 single point with Bader charges (70 atoms, 72 k-points): 61 s on 16 vCPUs (AMD EPYC)."]}}